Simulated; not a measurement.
{"formula": "YbMn2As2", "space_group": "P-3m1", "property": "orbital make-up of the electronic states", "method": {"name": "r²SCAN, with Löwdin's projections of the states", "program": "our DFT code", "known_error": "In our tests on 61 crystals, our DFT code and VASP agreed within 0.05 eV on a centre and 1 point on a share nine times in ten, but another choice of orbitals often changes a share by 10 to 60% of itself, and typically moves a centre by 0.1 eV, or by 0.3 for an early metal's d and 0.7 for a metal's p."}, "notes": ["Our DFT code projects the states on free atoms' orbitals, made orthogonal by Löwdin's method, and our own script averages over energy, so counts and shares are approximate.", "A shell's centre is the mean energy of the middle 80% of its filled states, over all its element's atoms, and its marks are the means around their 10% and 90% points. Its count includes its share of the bonds, so a formally empty shell has one too.", "Energies are from the Fermi level, and states are counted down to −12 eV, or −17 for Yb 5d, As 4s and As 4p. A shell may have gaps between its marks, so its centre is a mean and needn't be a level. Weight in a distant band can pull a mark far out, and the centre too.", "Densities of states are of both spins, and are converged to about 5%, except beside narrow peaks and in dips. Those at the Fermi level are averaged over about 0.1 eV, so beside a steep edge they take in its tail.", "The rest of the states lies in shells that aren't named, such as most elements' outer s, or in no orbital, as between the atoms. Most metals' empty p shells aren't projected on, so their neighbours' counts and shares take in part of that weight.", "The d shell of Yb is wide enough to take in part of the neighbours' states, so its weight in the filled states and at the Fermi level can be too high.", "These states are calculated without spin–orbit coupling, which would split Yb 4f.", "The remaining notes are on the crystal's structure and ground state.", "r²SCAN binds trivalent Yb too weakly, by about 0.6 eV for each Yb atom beyond its usual error, and divalent YbCl₂ by 0.4, in our tests against measurement.", "r²SCAN can give a metal moments that are too large, or that the real one lacks, and can choose the wrong order.", "r²SCAN's large moments on Mn made several metals' volumes over 5% too large in our tests."], "caution": "The crystal's structure or ground state is in some doubt; see the notes after the results.", "structure": {"cell": {"a": 4.192, "c": 6.803}, "sites": [["Yb", "1a", 0, 0, 0], ["Mn", "2d", "1/3", "2/3", 0.3773], ["As", "2d", "1/3", "2/3", 0.748]], "relaxed_in": "r²SCAN", "starting_structure": "a measured one from the Crystallography Open Database"}, "values": {"filled_shells": {"Yb 5d": {"electrons_per_atom": 1.9, "centre_eV": null, "lower_mark_eV": null, "upper_mark_eV": -1.4}, "Yb 4f": {"electrons_per_atom": 13.8, "centre_eV": -0.33, "lower_mark_eV": -0.4, "upper_mark_eV": -0.3}, "Mn 3d": {"electrons_per_atom": 5.5, "centre_eV": -3.82, "lower_mark_eV": -5.1, "upper_mark_eV": -1.9}, "As 4s": {"electrons_per_atom": 1.5, "centre_eV": -11.74, "lower_mark_eV": -12.3, "upper_mark_eV": -9.4}, "As 4p": {"electrons_per_atom": 4.2, "centre_eV": -3.62, "lower_mark_eV": -5.5, "upper_mark_eV": -1.7}}, "states_at_the_fermi_level_per_eV_per_atom": 0.16, "mean_states_per_eV_per_atom_in_ranges_from_the_fermi_level": {"−1.5 to 0 eV": 1.99, "−0.3 to 0 eV": 2.73, "0 to 0.3 eV": 0.31, "0 to 1.5 eV": 0.89}, "shares_at_the_fermi_level_percent": {"Yb 4f": 35, "Mn 3d": 34, "Yb 5d": 18, "As 4p": 7, "the rest": 6}, "states_at_the_fermi_level_per_eV_per_atom_of_its_element": {"Yb 5d": 0.14, "Yb 4f": 0.28, "Mn 3d": 0.14, "As 4s": 0.001, "As 4p": 0.03}}, "ground_state": {"method": "r²SCAN", "program": "our DFT code", "energy_above_hull_meV_per_atom": 0, "magnetic_order": "antiferromagnetic"}, "notes_on_the_results": {"notes": ["Part of Yb 5d lies far down, among the s bands, which pull its lower mark down to −11.8 eV, and can pull its centre too, which comes out at −5.02 eV, so neither is given as a value.", "Within 1.5 eV of the Fermi level the density of states, per eV and atom and averaged over about 0.1 eV, is highest (12.88) at −0.35 eV. It stays above half of that from −0.42 to −0.23 eV. Unaveraged, it is under 0.002, as in a gap or a very light band, from about −0.69 to −0.44 eV.", "The remaining notes are on the crystal's structure and ground state.", "r²SCAN puts ytterbium's filled 4f states too high, which often closes a gap. In that functional the crystal's electrons nearly fill whole bands, so the real one may well be a semiconductor.", "Spin–orbit coupling takes the ground state's density of states at the Fermi level from 0.16 to 0.91 per eV per atom. So large a change may come from a sharp peak, and is then unreliable."]}, "run_times": {"this_property": ["Our DFT code, r²SCAN single point with density of states (5 atoms, 500 k-points, 3,240-point k-mesh for the density of states, spin-polarised): 62 s on 16 vCPUs (AMD EPYC)."]}}